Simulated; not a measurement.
{"material": "amorphous Si₈₄Sr₁₆ oxynitride with 74% N", "family": "silicate glasses and oxynitrides", "design": {"base": "Si", "second": "Sr", "second_percent": 16, "third": null, "third_percent": 0, "fourth": null, "fourth_percent": 0, "nitrogen": 74}, "nominal_atomic_percent": {"N": 42.42, "O": 14.9, "Si": 35.85, "Sr": 6.83}, "method": "One cell of this glass, which learned potentials quenched from the melt and DFT then relaxed. One cell's values scatter about the glass's. Springs kept the hot anions from pairing. So fast a quench leaves more disorder than a real glass has, and the composition may really crystallise or unmix. VASP then calculated the cells in r²SCAN+rVV10 at one k-point, without spin. A cell counts as relaxed if no force is over 0.15 eV/Å. A learned potential proposes how the ions follow a strain or a field, and directions in which it slides are pinned. That can leave one cell's modulus a fifth too high. The moduli are Voigt's averages, an upper bound. Neighbours are counted within 1.32 times the cation's usual distance to its three nearest anions, and their means are over the cations. The mean bond length averages each kind of bond's median. The formation energy is from the elements' crystals and molecules, whose runs had their own cutoff and k-meshes, with no correction. The electrons' responses are plain r²SCAN's. The spectrum is of independent electrons on a finer mesh, with the empty bands raised by HSE06's shift. Tauc's line is fitted where α is 30,000 to 200,000 per cm, and no gap is given where it ends well below the cells' lowest transitions. The index is at 633 nm, from ε∞ in a finite field, with that spectrum's dispersion.", "check_against_measurements": {"summary": "Against measurements on dense films and bulk glasses of oxides and oxynitrides, this method's mean error, and its root-mean-square error in a change, were: density 1% low and 5% (45 cases); Young's modulus 18% low and 21% (29 cases); index 1% high and 3% (34 cases); dielectric constant κ 3% low and 37% (76 cases); Tauc gap 13% low and 23% (31 cases, and 1 with no value). Over amorphous materials of all sorts, they were 1% high and 2% for 50 bond lengths, and 1% high and 13% for 53 coordination numbers. No formation energy or thermal conductivity was compared.", "properties": {"density": {"bar": "met", "least_change_taken_as_resolved": "12%"}, "Young's modulus": {"bar": "missed, with an error in a change of 21% (23% among films), against a bar of 11% and 64% for predicting no change", "least_change_taken_as_resolved": "26%"}, "refractive index": {"bar": "missed, with an error in a change of 4.1% among films, against a bar of 3.5% and 19% for predicting no change", "least_change_taken_as_resolved": "7%"}, "dielectric constant κ": {"bar": "missed, with an error in a change of 37% (45% among films), against a bar of 15% and 90% for predicting no change", "least_change_taken_as_resolved": "57%"}, "Tauc gap": {"bar": "missed, with an error in a change of 23%, against a bar of 9% and 39% for predicting no change", "least_change_taken_as_resolved": "26%"}, "mean bond length": {"bar": "missed, with an error in a change of 2.7% among films, against a bar of 2% and 22% for predicting no change", "least_change_taken_as_resolved": "4%"}, "mean coordination number": {"bar": "missed, with an error in a change of 13% (15% among films), against a bar of 10% and 69% for predicting no change", "least_change_taken_as_resolved": "17%"}}}, "atoms_in_the_cell": {"N": 44, "O": 15, "Si": 37, "Sr": 7}, "density_g_per_cm3": 3.12, "youngs_modulus_gpa": 159.496, "mean_coordination": 4.568, "mean_bond_length_angstrom": 2.008, "formation_energy_ev_per_atom": -1.598, "static_dielectric_constant": 8.678, "refractive_index": 1.887, "tauc_gap_ev": 4.398, "bulk_modulus_gpa": 104.078, "shear_modulus_gpa": 64.076, "electronic_dielectric_constant": 3.459, "hse06_gap_between_levels_at_gamma_ev": 3.817, "failures": [], "structure_from_the_learned_potential": {"cubic_cell_side_angstrom": 11.032, "positions_angstrom": {"N": [[4.541, 8.915, 0.905], [2.953, 10.868, 10.65], [10.743, 0.367, 4.818], [0.501, 6.801, 2.567], [7.014, 7.649, 1.682], [6.877, 5.424, 7.654], [0.937, 9.188, 4.004], [8.486, 10.475, 6.017], [2.393, 4.061, 9.71], [10.888, 9.047, 6.743], [4.108, 5.778, 8.985], [7.007, 7.027, 9.953], [9.427, 6.379, 8.2], [4.219, 4.511, 0.826], [4.055, 6.904, 2.192], [7.996, 8.077, 7.332], [10.734, 2.437, 3.125], [9.572, 3.166, 8.204], [0.198, 9.998, 10.605], [9.331, 6.672, 0.452], [6.011, 9.27, 5.922], [0.696, 2.409, 0.479], [4.531, 3.246, 8.113], [0.99, 0.092, 2.026], [2.001, 1.135, 4.256], [9.511, 0.626, 1.252], [5.37, 8.585, 3.723], [2.323, 7.6, 7.831], [1.818, 7.063, 5.114], [0.522, 2.735, 6.116], [1.897, 8.823, 1.362], [8.152, 0.982, 9.9], [8.32, 9.436, 10.808], [10.062, 8.822, 1.956], [0.362, 4.928, 4.636], [2.628, 4.926, 6.661], [2.739, 6.874, 10.709], [8.513, 3.204, 0.011], [9.072, 5.859, 3.11], [6.267, 3.871, 5.848], [8.887, 4.859, 5.853], [6.623, 2.814, 3.309], [10.039, 7.271, 5.302], [6.676, 0.056, 3.66]], "O": [[5.734, 10.745, 10.353], [0.213, 4.957, 7.378], [6.959, 10.265, 8.301], [1.071, 2.027, 8.736], [4.35, 6.972, 5.982], [6.776, 6.623, 5.099], [4.138, 8.834, 9.29], [2.474, 4.982, 3.067], [6.979, 2.922, 8.571], [5.043, 4.862, 3.505], [10.547, 0.588, 7.471], [4.448, 1.246, 2.554], [6.768, 1.326, 1.155], [4.165, 2.651, 4.708], [4.18, 10.964, 4.816]], "Si": [[7.865, 7.698, 0.171], [8.279, 1.562, 0.495], [5.436, 8.029, 2.086], [3.211, 7.825, 1.046], [1.598, 10.331, 0.558], [3.939, 5.235, 2.35], [6.139, 1.324, 2.684], [1.405, 5.975, 3.783], [10.995, 1.44, 1.738], [4.363, 9.874, 10.582], [5.549, 10.146, 4.48], [9.629, 4.813, 7.484], [3.66, 1.27, 4.028], [1.378, 2.799, 10.126], [9.773, 7.007, 2.034], [3.381, 4.43, 8.16], [7.357, 9.596, 6.902], [8.353, 2.633, 9.395], [5.549, 7.741, 5.228], [0.484, 1.951, 4.562], [3.414, 7.359, 9.096], [3.453, 5.263, 10.549], [9.799, 5.675, 4.622], [9.582, 7.683, 6.928], [9.798, 10.013, 0.555], [5.508, 3.516, 4.35], [7.203, 5.304, 5.983], [1.066, 4.389, 6.128], [7.336, 10.522, 9.836], [7.64, 6.751, 8.483], [0.511, 8.175, 5.323], [10.116, 10.595, 6.228], [6.009, 3.857, 7.628], [1.005, 10.845, 3.744], [2.797, 6.699, 6.466], [0.671, 8.506, 2.448], [10.887, 2.172, 7.62]], "Sr": [[1.7, 10.305, 8.394], [0.177, 7.378, 9.911], [4.797, 2.101, 10.474], [7.053, 4.979, 1.49], [8.166, 9.008, 3.697], [10.46, 4.328, 1.436], [8.311, 1.821, 4.827]]}}, "structure_relaxed_by_dft": {"cubic_cell_side_angstrom": 11.012, "positions_angstrom": {"N": [[4.527, 8.89, 0.895], [2.952, 10.869, 10.63], [10.74, 0.361, 4.827], [0.505, 6.785, 2.559], [7.001, 7.649, 1.683], [6.86, 5.426, 7.641], [0.951, 9.174, 3.998], [8.462, 10.455, 5.99], [2.401, 4.039, 9.69], [10.866, 9.038, 6.734], [4.104, 5.756, 8.954], [6.962, 7.045, 9.929], [9.389, 6.366, 8.197], [4.232, 4.484, 0.811], [4.045, 6.875, 2.171], [7.981, 8.082, 7.321], [10.689, 2.436, 3.13], [9.56, 3.174, 8.21], [0.199, 9.986, 10.581], [9.289, 6.656, 0.443], [5.984, 9.26, 5.913], [0.687, 2.407, 0.488], [4.525, 3.211, 8.084], [0.99, 0.092, 2.02], [1.99, 1.164, 4.211], [9.495, 0.612, 1.27], [5.345, 8.553, 3.715], [2.294, 7.574, 7.816], [1.827, 7.042, 5.093], [0.512, 2.735, 6.117], [1.891, 8.807, 1.347], [8.148, 0.99, 9.889], [8.305, 9.422, 10.784], [10.042, 8.799, 1.951], [0.364, 4.914, 4.614], [2.621, 4.906, 6.642], [2.722, 6.837, 10.688], [8.524, 3.199, 0.046], [9.052, 5.873, 3.11], [6.253, 3.869, 5.837], [8.872, 4.851, 5.846], [6.623, 2.809, 3.29], [10.037, 7.246, 5.31], [6.66, 0.045, 3.652]], "O": [[5.728, 10.722, 10.333], [0.205, 4.979, 7.353], [6.938, 10.277, 8.278], [1.066, 1.999, 8.721], [4.351, 6.949, 5.999], [6.771, 6.624, 5.091], [4.1, 8.811, 9.284], [2.467, 4.948, 3.034], [6.96, 2.967, 8.624], [5.045, 4.857, 3.493], [10.491, 0.595, 7.466], [4.444, 1.259, 2.522], [6.762, 1.307, 1.149], [4.171, 2.642, 4.695], [4.142, 10.927, 4.756]], "Si": [[7.835, 7.696, 0.167], [8.278, 1.554, 0.511], [5.416, 8.01, 2.078], [3.197, 7.8, 1.034], [1.598, 10.324, 0.553], [3.941, 5.208, 2.333], [6.133, 1.317, 2.675], [1.418, 5.957, 3.77], [10.969, 1.44, 1.743], [4.352, 9.863, 10.563], [5.523, 10.117, 4.46], [9.602, 4.809, 7.473], [3.645, 1.28, 3.995], [1.391, 2.772, 10.113], [9.751, 7.004, 2.018], [3.379, 4.398, 8.132], [7.332, 9.592, 6.887], [8.346, 2.646, 9.408], [5.529, 7.729, 5.224], [0.476, 1.959, 4.56], [3.394, 7.33, 9.072], [3.459, 5.237, 10.519], [9.784, 5.663, 4.616], [9.568, 7.682, 6.925], [9.78, 9.994, 0.556], [5.511, 3.512, 4.336], [7.192, 5.299, 5.975], [1.06, 4.385, 6.113], [7.327, 10.513, 9.814], [7.618, 6.756, 8.468], [0.523, 8.16, 5.318], [10.089, 10.574, 6.221], [5.998, 3.855, 7.617], [1.007, 10.828, 3.734], [2.789, 6.677, 6.455], [0.675, 8.491, 2.443], [10.858, 2.169, 7.613]], "Sr": [[1.688, 10.291, 8.388], [0.172, 7.34, 9.893], [4.833, 2.105, 10.481], [7.063, 4.972, 1.486], [8.134, 8.926, 3.734], [10.527, 4.342, 1.47], [8.316, 1.799, 4.79]]}}, "run_times": ["melt and quench on the learned potential PET-MAD-S 1.6 (with VASP's single points, to correct its pressure), 6 runs (101 to 103 atoms): 3,390 to 4,184 s each on 4 vCPUs (Intel Xeon).", "r²SCAN+rVV10 relaxation in VASP, 6 runs (101 to 103 atoms): 363 to 1,553 s each on 16 vCPUs (AMD EPYC, Intel Xeon).", "r²SCAN response to a field in VASP, 4 runs (101 to 103 atoms): 918 to 1,222 s each on 16 vCPUs (AMD EPYC, Intel Xeon).", "r²SCAN+rVV10 force constants in VASP, 4 runs (101 to 103 atoms): 419 to 800 s each on 16 vCPUs (AMD EPYC, Intel Xeon).", "r²SCAN+rVV10 elastic constants in VASP, 6 runs (101 to 103 atoms): 808 to 1,612 s each on 16 vCPUs (AMD EPYC).", "HSE06 levels in VASP, 4 runs (101 to 103 atoms): 151 to 218 s each on 16 vCPUs (AMD EPYC).", "r²SCAN optical spectrum in VASP, 4 runs (101 to 103 atoms): 521 to 800 s each on 16 vCPUs (AMD EPYC)."]}